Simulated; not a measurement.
{"series": "In adatoms on faces of Mo", "what_changes": "the face", "about": "These values are gathered from the members' own records, and the series may have further members that aren't given here. A pair of members is compared in the methods that have both. The methods disagree on it if two put it in opposite orders, each by more than any stated margin, and it's otherwise too close to tell if one is within that margin. Signs are counted likewise. A percentage is null where the mean size is within the margin. Agreement between methods doesn't show that they're right.", "quantities": [{"quantity": "barrier for hopping, in the easiest direction, in eV", "methods_and_checks": ["Plane-wave PAW in the DFT code. Sites and paths were searched on a learned potential that was corrected to each member's first method, and were converged in every semilocal one, while any hybrid's values are single points. A barrier for hopping is the highest saddle on the lowest route that was found from the adatom's lowest site to a copy of it, less that site's energy. On flat faces, mostly of metals, r²SCAN+rVV10's barriers have a median error of 26% against 87 measurements, which misses our mark of 20%."], "members": [{"member": "Mo(100)", "note": "Its own record lists a doubt.", "PBEsol": 0.898, "r²SCAN+rVV10": 0.812, "RPBE": 0.653}, {"member": "Mo(110)", "r²SCAN+rVV10": 0.287, "PBEsol": 0.263, "RPBE": 0.2}, {"member": "Mo(211)", "note": "Its own record lists a doubt.", "r²SCAN+rVV10": 0.279, "PBEsol": 0.273, "RPBE": 0.215}], "agreement": {"margin": 0.02, "all methods": {"on_each_member's_sign": {"agree": 3, "disagree": 0}, "on_each_pair's_order": {"agree": 2, "disagree": 0, "too_close_to_tell": 1}}, "r²SCAN+rVV10 against PBEsol": {"on_each_member's_sign": {"agree": 3, "disagree": 0}, "on_each_pair's_order": {"agree": 2, "disagree": 0, "too_close_to_tell": 1}, "mean_difference": -0.0187, "mean_absolute_difference_as_percent_of_the_mean_size": 8.1, "mean_absolute_difference_in_changes_between_members_as_percent_of_their_mean_size": 17.3}, "RPBE against PBEsol": {"on_each_member's_sign": {"agree": 3, "disagree": 0}, "on_each_pair's_order": {"agree": 2, "disagree": 0, "too_close_to_tell": 1}, "mean_difference": -0.122, "mean_absolute_difference_as_percent_of_the_mean_size": 25.5, "mean_absolute_difference_in_changes_between_members_as_percent_of_their_mean_size": 29.4}}}, {"quantity": "barrier for exchange with a surface atom, in eV", "methods_and_checks": ["Plane-wave PAW in the DFT code. Sites and paths were searched on a learned potential that was corrected to each member's first method, and were converged in every semilocal one, while any hybrid's values are single points. In an exchange the adatom takes a surface atom's place, and that atom becomes the adatom. On flat faces, mostly of metals, r²SCAN+rVV10's barriers have a median error of 26% against 87 measurements, which misses our mark of 20%."], "members": [{"member": "Mo(100)", "note": "Its own record lists a doubt.", "PBEsol": 1.265, "r²SCAN+rVV10": 1.343, "RPBE": 1.203}, {"member": "Mo(211)", "note": "Its own record lists a doubt.", "r²SCAN+rVV10": 1.721, "PBEsol": 1.648, "RPBE": 1.539}], "agreement": {"margin": 0.02, "all methods": {"on_each_member's_sign": {"agree": 2, "disagree": 0}, "on_each_pair's_order": {"agree": 1, "disagree": 0}}, "r²SCAN+rVV10 against PBEsol": {"on_each_member's_sign": {"agree": 2, "disagree": 0}, "on_each_pair's_order": {"agree": 1, "disagree": 0}, "mean_difference": 0.0755, "mean_absolute_difference_as_percent_of_the_mean_size": 5.2, "mean_absolute_difference_in_changes_between_members_as_percent_of_their_mean_size": 1.3}, "RPBE against PBEsol": {"on_each_member's_sign": {"agree": 2, "disagree": 0}, "on_each_pair's_order": {"agree": 1, "disagree": 0}, "mean_difference": -0.0855, "mean_absolute_difference_as_percent_of_the_mean_size": 5.9, "mean_absolute_difference_in_changes_between_members_as_percent_of_their_mean_size": 12.3}}}, {"quantity": "adsorption energy, in eV", "methods_and_checks": ["Plane-wave PAW in the DFT code. Sites and paths were searched on a learned potential that was corrected to each member's first method, and were converged in every semilocal one, while any hybrid's values are single points. An adsorption energy is from the clean slab and the free atom, and is negative where the atom binds. Against 26 measured adsorption energies of metal atoms, nearly all on metals, r²SCAN+rVV10's median error is 26% (0.53 eV; always guessing the measured median gives 15%), and it binds too strongly in 21. That misses our mark of 10%."], "members": [{"member": "Mo(100)", "note": "Its own record lists a doubt.", "PBEsol": -3.998, "r²SCAN+rVV10": -3.94, "RPBE": -3.013}, {"member": "Mo(110)", "r²SCAN+rVV10": -3.332, "PBEsol": -3.331, "RPBE": -2.558}, {"member": "Mo(211)", "note": "Its own record lists a doubt.", "r²SCAN+rVV10": -3.963, "PBEsol": -3.945, "RPBE": -3.022}], "agreement": {"margin": 0.02, "all methods": {"on_each_member's_sign": {"agree": 3, "disagree": 0}, "on_each_pair's_order": {"agree": 2, "disagree": 1}}, "r²SCAN+rVV10 against PBEsol": {"on_each_member's_sign": {"agree": 3, "disagree": 0}, "on_each_pair's_order": {"agree": 2, "disagree": 1}, "mean_difference": 0.013, "mean_absolute_difference_as_percent_of_the_mean_size": 0.7, "mean_absolute_difference_in_changes_between_members_as_percent_of_their_mean_size": 11.4}, "RPBE against PBEsol": {"on_each_member's_sign": {"agree": 3, "disagree": 0}, "on_each_pair's_order": {"agree": 2, "disagree": 0, "too_close_to_tell": 1}, "mean_difference": 0.894, "mean_absolute_difference_as_percent_of_the_mean_size": 23.8, "mean_absolute_difference_in_changes_between_members_as_percent_of_their_mean_size": 31.8}}}]}